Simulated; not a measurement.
{"formula": "BeSiAsP", "space_group": "I2_12_12_1", "property": "point defect", "of": {"defect": "C on P's site"}, "method": {"name": "HSE06 supercell at one k-point, with the atoms held where r²SCAN left them after a search in PBEsol, and corrected for its size", "program": "VASP 6.6.1, with our DFT code for the band gap and the permittivities, and pydefect 0.10.1 for the correction"}, "notes": ["Charges from +1 to −1 were calculated, in a supercell of 48 atoms whose images lie 9.8 Å apart. There, at one mean-value k-point, away from Γ, VASP relaxed nine defect structures with PBEsol, and then, with r²SCAN, the best at each charge that the defect held. A relaxation stops, often at its first step in the second functional, once it is predicted to gain under 4 meV more in the first or 8 meV in the second, and that gain is counted. One that runs out of steps may have up to 50 meV left. The size correction (after Kumagai and Oba) uses a static permittivity of 10.1 to 10.5 by axis.", "Only the nearest neighbours are listed, so longer bonds may be left out.", "A shallow level's depth isn't the hybrid's own, since the model takes its mass and permittivity from the study in r²SCAN.", "The remaining notes are on the crystal's structure and ground state.", "The gap in r²SCAN is typically 20 to 30% too narrow, by our tests."], "caution": "Some of these results are doubtful; see the notes after them.", "structure": {"cell": {"a": 5.221, "b": 5.233, "c": 10.416}, "sites": [["Be", "4c", 0, 0.25, 0.119], ["Si", "4c", 0, 0.25, 0.6213], ["As", "4a", 0.7692, 0, 0.25], ["P", "4b", 0.25, 0.0107, 0]], "relaxed_in": "r²SCAN", "starting_structure": "a calculated one from the Open Quantum Materials Database"}, "values": {"host_band_gap_eV": 1.53, "stable_charges": [0, -1], "transition_levels": [{"charges": "0/-1", "above_valence_band_eV": 0.07, "below_conduction_band_eV": 1.46, "kind": "shallow acceptor"}]}, "ground_state": {"method": "r²SCAN", "program": "our DFT code", "energy_above_hull_meV_per_atom": 8, "magnetic_order": "none"}, "notes_on_the_results": {"notes": ["VASP then ran HSE06 on two of the defect's structures and on the perfect cell, with the atoms held. Those are the states that were stable in r²SCAN or might become so, and the hybrid hasn't tested any other charge. The valence-band top is the perfect cell's highest level, moved by r²SCAN's step from its k-point to the true top, and the gap of 1.5 eV is HSE06's by our DFT code.", "As the Fermi level rises through the gap, the defect's charge goes from 0 to −1. (0/−1) is shallow: no deeper state of its hole was found, and a hydrogen-like model with a calculated band mass of 0.5 free-electron masses binds it by roughly 0.065 eV. No positive state was found to be stable in the gap.", "Counting from the valence-band top, the study from r²SCAN's energies, in the same gap, has (0/−1) shallow, about 0.065 eV from the valence-band top by a hydrogen-like model.", "At a charge of −1, it has 2 Be at 1.87 Å and 2 Si at 1.88 Å, where P had 2 Be at 2.19 Å and 2 Si at 2.27 Å.", "In HSE06 some of the charge is in a band at a charge of 0, so that state is left out.", "These further numbers aren't settled. A state at a charge of 0 isn't counted, since some of the charge is in a band. If it is counted, then by HSE06's own states, at 0 and −1, (0/−1) lies 0.33 eV above the valence-band top. The energy of so spread a hole depends on the cell. At its one k-point, the perfect crystal's highest filled level lies 0.13 eV below the valence-band top, and the hole gains up to 0.15 eV by exchange with itself.", "Another form of this crystal is 5 meV per atom lower, so this one may be unstable to a distortion that this supercell can't hold."], "on_the_method": {"known_error": "Only two deep acceptors' levels were checked, which were 0.06 and 0.13 eV deeper than measured."}}, "run_times": {"this_property": ["Our DFT code, r²SCAN single point (8 atoms, 72 k-points): 6 s on 4 vCPUs (AMD EPYC).", "Our DFT code, HSE06 single point with band energies, 2 runs (8 atoms, 5×5×5 k-mesh): 47 s (bands at 2 k-points) and 49 s (bands at 1 k-point) on 16 vCPUs (AMD EPYC).", "Our DFT code, r²SCAN single point with band energies (8 atoms, 128 k-points, bands at 4 k-points): 9 s on 4 vCPUs (AMD EPYC).", "Our DFT code, r²SCAN DFPT Γ-point phonons, permittivity and Born charges with their ground state (8 atoms, 144 k-points, 9×9×9 k-mesh for the density and further k-points of its own for the field's response): 36 s on 16 vCPUs (AMD EPYC).", "pydefect, finite-size charge corrections, 9 runs: 2 to 3 s each on 4 vCPUs (AMD EPYC), summing to 19 s.", "Its runs, timed or not, include those on the perfect crystal, and the semilocal search for the defect's structures."]}}